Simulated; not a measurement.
{"formula": "LaZn3As3", "space_group": "Pnma", "property": "point defect", "of": {"defect": "La on Zn's site", "site": ["Zn", "4c", 0.0511, 0.25, 0.7655]}, "method": {"name": "HSE06 supercell at one k-point, with the atoms held where r²SCAN left them after a search in PBEsol, and corrected for its size", "program": "VASP 6.6.1, with our DFT code for the band gap and the permittivities, and pydefect 0.10.1 for the correction"}, "notes": ["Charges from +1 to −1 were calculated, in a supercell of 84 atoms whose images lie 11.6 Å apart. There, at one mean-value k-point, away from Γ, VASP relaxed twelve defect structures with PBEsol, and then, with r²SCAN, the best at each charge that the defect held. A relaxation stops, often at its first step in the second functional, once it is predicted to gain under 4 meV more in the first or 8 meV in the second, and that gain is counted. One that runs out of steps may have up to 50 meV left. The size correction (after Kumagai and Oba) uses a static permittivity of 23 to 32 by axis, from our DFT code's perturbation theory with r²SCAN. That functional gives this crystal a direct gap of only 0.50 eV, so the permittivity is a rough one, from a coarse k-mesh that avoids the points of high symmetry. Of three sites it is on the one that is lowest at a charge of +1, by 0.55 and 0.85 eV in PBEsol. Its other charges were started only there, and on another site its levels may differ.", "Only the nearest neighbours are listed, so longer bonds may be left out.", "A shallow level's depth isn't the hybrid's own, since the model takes its mass and permittivity from the study in r²SCAN."], "caution": "Some of these results are doubtful; see the notes after them.", "structure": {"cell": {"a": 12.613, "b": 4.1, "c": 11.563}, "sites": [["La", "4c", 0.1622, 0.25, 0.0602], ["Zn", "4c", 0.0511, 0.25, 0.7655], ["Zn", "4c", 0.2211, 0.25, 0.3485], ["Zn", "4c", 0.4339, 0.25, 0.9643], ["As", "4c", 0.138, 0.25, 0.5664], ["As", "4c", 0.3543, 0.25, 0.7634], ["As", "4c", 0.4139, 0.25, 0.382]], "relaxed_in": "r²SCAN", "starting_structure": "a measured one from the Crystallography Open Database"}, "values": {"host_band_gap_eV": 0.44, "stable_charges": [1, 0], "further_charges_may_be_stable": true, "transition_levels": [{"charges": "+1/0", "above_valence_band_eV": 0.44, "below_conduction_band_eV": 0.0, "kind": "shallow donor"}]}, "ground_state": {"method": "r²SCAN", "program": "our DFT code", "energy_above_hull_meV_per_atom": 0, "magnetic_order": "none"}, "notes_on_the_results": {"notes": ["VASP then ran HSE06 on two of the defect's structures and on the perfect cell, with the atoms held. Those are the states that were stable in r²SCAN or might become so, with any other spin that lay lowest in PBEsol but that neither of the two could hold, and the hybrid hasn't tested any other charge. The valence-band top is the perfect cell's highest level, moved by r²SCAN's step from its k-point to the true top, and the gap of 0.4 eV is HSE06's by our DFT code.", "As the Fermi level rises through the gap, the defect's charge goes from +1 to 0. (+1/0) is shallow: no deeper state of its electron was found, and a hydrogen-like model with a calculated band mass of 0.35 free-electron masses binds it by under 0.01 eV. No negative state was found to be stable in the gap.", "Counting from the valence-band top, the study from r²SCAN's energies, in the same gap, has (+1/0) shallow, under 0.01 eV from the conduction-band bottom by a hydrogen-like model.", "At a charge of +1, it has 5 As at 2.77 to 3.21 Å and 1 Zn at 3.32 Å, where Zn had 4 As at 2.49 to 2.55 Å and 1 Zn at 3.04 Å, and lies 0.5 Å off the site.", "In HSE06 some of the charge is in a band at a charge of 0, so that state is left out.", "Where La has a partly filled d or f shell, its levels are less sure, since its structures and spins come from semilocal functionals, and a hybrid too can misplace such a shell. Much of the conduction-band bottom lies on La, whose 4f levels r²SCAN misplaces, so the defect's levels are less sure than usual. At a charge of −1 the extra electrons spread widely from each of the search's usual starting structures that settled in PBEsol, whose conduction band lies too low. So four distorted starting structures were relaxed again at a k-point where that band lies 0.39 eV higher. None gave a settled structure with those electrons localised in the gap. A DX centre isn't ruled out.", "These further numbers aren't settled. A state at a charge of 0 isn't counted, since some of the charge is in a band. If it is counted, then by HSE06's own states, at +1 and 0, (+1/0) lies 0.33 eV inside the conduction band. The energy of so spread an electron depends on the cell. At its one k-point, the perfect crystal's lowest empty level lies 0.56 eV above the conduction-band bottom, and the electron gains up to 0.07 eV by exchange with itself.", "Another form of this crystal is 3 meV per atom lower, so this one may be unstable to a distortion that this supercell can't hold.", "The remaining notes are on the crystal's structure and ground state.", "In r²SCAN, a gap as narrow as this crystal's is often half the real one, or less."], "on_the_method": {"known_error": "This sort of defect wasn't checked systematically, but donors' levels deeper than 0.1 eV were 0.3 eV from measured ones on average, and anion vacancies' 0.5 eV."}}, "run_times": {"this_property": ["Our DFT code, r²SCAN single point (28 atoms, 20 k-points): 16 s on 4 vCPUs (Intel Xeon 6975P-C).", "Our DFT code, HSE06 single point with band energies (28 atoms, 24 k-points, bands at 1 k-point): 7.1 min on 32 vCPUs (Intel Xeon).", "Our DFT code, r²SCAN single point with band energies (28 atoms, 32 k-points, bands at 4 k-points): 42 s on 4 vCPUs (Intel Xeon).", "Our DFT code, r²SCAN DFPT permittivity and Born charges with their ground state (28 atoms, 12 k-points): 12 min on 16 vCPUs (Intel Xeon).", "Our DFT code, r²SCAN DFPT Γ-point phonons with their ground state (28 atoms, 12 k-points): 39 min on 16 vCPUs (Intel Xeon).", "pydefect, finite-size charge corrections, 12 runs: 2 to 3 s each on 4 vCPUs, summing to 26 s.", "Its runs, timed or not, include those on the perfect crystal, and the semilocal search for the defect's structures."]}}